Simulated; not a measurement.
{"series": "Capture at the levels of Ga_Si–Ge_Si in α-quartz SiO₂", "what_changes": "the charge", "about": "These values are gathered from the members' own records, and the series may have further members that aren't given here. A pair of members is compared in the methods that have both. The methods disagree on it if two put it in opposite orders, each by more than any stated margin, and it's otherwise too close to tell if one is within that margin. Signs are counted likewise. A percentage is null where the mean size is within the margin. Agreement between methods doesn't show that they're right.", "quantities": [{"quantity": "the level above the valence band, in eV", "methods_and_checks": ["DFT, in supercells of 120 to 224 sites, with the screened hybrid HSE06, r²SCAN with 1/ε∞ of exact exchange (DD-r²SCAN), the middle-range hybrid HISS and plain r²SCAN. Each has its own band edges and its own curves, along the line between the two charges' minima. A small v is a vacancy. HSE06's levels passed their lab check, missing 55 measured ones, mostly in Si, Ge and GaN, by 0.13 eV on average (10% of the gap), while HISS's and r²SCAN's failed it. HSE06's differences within a host missed by 0.14 eV, nearly their own mean size, its only three in oxides were about 0.4 eV too shallow, and no gate oxide or silicon nitride was checked."], "members": [{"member": "(+1/0)", "note": "Its own record has further notes. It's outside the gap in r²SCAN.", "HSE06": 0.15, "DD-r²SCAN": 1.82, "HISS": 0.7, "r²SCAN": -0.19}, {"member": "(0/-1)", "note": "Its own record has further notes.", "HSE06": 1.41, "DD-r²SCAN": 3.21, "HISS": 2.07, "r²SCAN": 0.78}], "agreement": {"margin": 0.03, "all methods": {"on_each_pair's_order": {"disagree": 0}}, "DD-r²SCAN against HSE06": {"on_each_member's_sign": {"agree": 2, "disagree": 0}, "on_each_pair's_order": {"disagree": 0}, "mean_difference": 1.74, "mean_absolute_difference_as_percent_of_the_mean_size": 222.4, "mean_absolute_difference_in_changes_between_members_as_percent_of_their_mean_size": 10.3}, "HISS against HSE06": {"on_each_member's_sign": {"agree": 2, "disagree": 0}, "on_each_pair's_order": {"disagree": 0}, "mean_difference": 0.605, "mean_absolute_difference_as_percent_of_the_mean_size": 77.6, "mean_absolute_difference_in_changes_between_members_as_percent_of_their_mean_size": 8.7}, "r²SCAN against HSE06": {"on_each_pair's_order": {"disagree": 0}, "mean_difference": -0.485, "mean_absolute_difference_as_percent_of_the_mean_size": 62.2, "mean_absolute_difference_in_changes_between_members_as_percent_of_their_mean_size": 23.0}}}, {"quantity": "the mean of the two charges' relaxation energies, in eV", "methods_and_checks": ["DFT, in supercells of 120 to 224 sites, with the screened hybrid HSE06, r²SCAN with 1/ε∞ of exact exchange (DD-r²SCAN), the middle-range hybrid HISS and plain r²SCAN. Each has its own band edges and its own curves, along the line between the two charges' minima. A small v is a vacancy. These missed their lab check: 20 in HSE06, mostly in GaN, were too large by 0.17 eV on average (53% of their mean), as an offset and not a factor, though changes within a host were good to 28%."], "members": [{"member": "(+1/0)", "note": "Its own record has further notes. HSE06's and HISS's rest on an extended curve.", "HSE06": 1.04, "DD-r²SCAN": 1.59, "HISS": 1.49, "r²SCAN": 0.38}, {"member": "(0/-1)", "note": "Its own record has further notes. r²SCAN's rests on an extended curve.", "HSE06": 1.24, "DD-r²SCAN": 1.66, "HISS": 1.59}]}, {"quantity": "the classical barrier to capturing a hole, in eV, where the level is in the gap and the curves give one under 2.5", "methods_and_checks": ["DFT, in supercells of 120 to 224 sites, with the screened hybrid HSE06, r²SCAN with 1/ε∞ of exact exchange (DD-r²SCAN), the middle-range hybrid HISS and plain r²SCAN. Each has its own band edges and its own curves, along the line between the two charges' minima. A small v is a vacancy. These missed their lab check: half of 16 in HSE06 were 0.12 to 2.3 eV where the measured activation energy is under 0.09, so a high one doesn't show that the real capture is slow."], "members": [{"member": "(+1/0)", "note": "Its own record has further notes. HSE06's, DD-r²SCAN's and HISS's rest on an extended curve.", "DD-r²SCAN": 0.03, "HISS": 0.09}, {"member": "(0/-1)", "note": "Its own record has further notes. HSE06's, DD-r²SCAN's, HISS's and r²SCAN's rest on an extended curve.", "HISS": 0.07, "r²SCAN": 0.03}]}]}